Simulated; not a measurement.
{"formula": "Ti2RhGa2", "space_group": "P4/mbm", "property": "optical response and colour of a metal", "method": {"name": "r²SCAN", "program": "dft", "known_error": "In our tests on 21 metals, its reflectance near 633 nm missed the measured one by 4 percentage points in the median, but by 19 to 28 in copper, TiN and AuAl₂, and in an earlier test by 38 in VN."}, "notes": ["The spectrum is that of independent particles, without local fields or spin–orbit coupling. The free electrons' damping isn't calculated, but taken as 0.1 eV. The transitions between bands are smeared by 0.1 eV, and their lifetimes, which would smooth peaks and dips, are left out.", "A reflectance is a flat surface's at normal incidence, and the colour is that of its mirror reflection in daylight. They and ε are means over polarisations. The film is free-standing and has that mean ε, and the sunlight is AM1.5G. The sphere is far smaller than the wavelength, and a value for a range is a mean over photon energy. The dip is the lowest clear local minimum from 390 to 750 nm, and its place is only rough.", "The lowest plasmon is taken as the first energy at which ε₁ rises through zero with an ε₂ under 2, or under 5 if that zero is sharp. The strongest peak of energy loss can lie far higher. Over 8 eV ε₁ often grazes zero, so the plasmon can be many eV wide, and another zero could have counted. Its energy hasn't been tested against measurement."], "structure": {"cell": {"a": 6.426, "c": 3.727}, "sites": [["Ti", "4g", 0.1682, 0.6682, 0], ["Rh", "2b", 0, 0, 0.5], ["Ga", "4h", 0.3645, 0.8645, 0.5]], "relaxed_in": "r²SCAN", "starting_structure": "a calculated one from the Alexandria database"}, "values": {"unscreened_plasma_energy_of_free_electrons_eV": 2.85, "least_unscreened_plasma_energy_over_polarisations_eV": 2.29, "polarisation_of_plasmon_and_onset": "along c", "lowest_plasmon_eV": 17.15, "interband_onset_eV": null, "reflectance_percent": {"450 nm": 55, "550 nm": 55, "633 nm": 55, "650 nm": 53}, "permittivity_at_633_nm": {"ε1": 7.7, "ε2": 29}, "dip_in_reflectance": {"wavelength_nm": 720, "reflectance_percent": 51}, "interband_ε2": {"0.5 eV": 35, "0.75 eV": 31, "1 eV": 37, "1.25 eV": 31, "1.5 eV": 25, "2 eV": 29, "3 eV": 16, "5 eV": 6.4}, "colour_CIELAB": {"L*": 79, "a*": 1, "b*": 1, "C*": 2}, "sunlight_absorbed_by_an_opaque_piece_percent": 44, "daylight_through_a_10_nm_film_percent": 19, "width_of_hyperbolic_range_eV": 0.0, "absorption_of_a_small_sphere_in_water_um2_per_um3": {"400 to 700 nm": 12, "700 to 1350 nm": 4.8}, "mean_interband_ε2_from_800_to_2500_nm": 32}, "ground_state": {"method": "r²SCAN", "program": "dft", "energy_above_hull_meV_per_atom": 78, "magnetic_order": "none"}, "notes_on_the_results": {"notes": ["The free electrons' plasma energy is 2.85 eV (2.3 across c and 3.7 along c). The plasmon is given for light polarised along c, where the crystal conducts best. That polarisation's ε₁ first rises through zero at 1.41 eV, but with an ε₂ of 16 that is too damped to count as a plasmon. The lowest zero that is sharp, or has little loss, is the plasmon at 17.15 eV.", "Up to 8 eV, the mean ε₂ of the transitions between bands has local peaks of 37 at 1.0 eV and 8.2 at 5.7 eV. For light polarised along c, the ε₂ of the transitions between bands is already over 1 at 0.3 eV, the lowest energy that is looked at, so no onset is given. A clear window, in which it stays under 1 just above the plasmon, is looked for only where the plasmon lies under 5 eV.", "At 633 nm, by axis, ε is 7.1 + 35i across c and 8.9 + 16i along c. Depending on the polarisation, it reflects 60% across c and 45% along c, a contrast of 15 points.", "Between 0.5 and 5 eV, a small sphere of it in water absorbs with its most prominent peak at 4.64 eV, where its cross-section for each volume is 67 μm² per μm³ and ε is −1.9 + 6.1i for the polarisation that absorbs most. The sphere's plasmon needs ε₁ near −3.5 and a small ε₂.", "From 5.63 eV to 6.82 eV, ε₁ is negative for one polarisation and positive for another, and that is the widest of several such stretches. But to count as hyperbolic it has to be larger in size than ε₂ in both, and no such range is 0.05 eV wide. Within that stretch it comes nearest at 5.88 eV, where ε is 1.5 + 6.7i across c and −2.7 + 9.8i along c."]}, "run_times": {"this_property": ["r²SCAN single point with independent-particle optics (10 atoms, 384 k-points, 96-point k-mesh for the optics, 147 bands, k·p interpolation between the k-points): 1.7 min on 4 vCPUs (Intel Xeon)."]}}